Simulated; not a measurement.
{"formula": "Co2Ni6Ir", "space_group": "C2/m", "property": "Mössbauer parameters", "of": {"nucleus": "193Ir"}, "method": {"name": "r²SCAN", "program": "dft", "known_error": "These runs use the DFT code's usual PAW data, as the ground state did."}, "notes": ["The hyperfine field rests on the calculated magnetic order, leaves out its orbital and dipolar parts, which can be as large, and isn't given as a value. It has hardly been tested at this nucleus, and may be several times off.", "Spin–orbit coupling is left out, which can move the gradients at and beside Ir. In our tests it moved some heavy elements' by next to nothing, and Bi's in Bi₂Se₃ by over half.", "The gradients are those of the magnetic state, whose order, uneven filling of the orbitals or slight distortion can give a site a gradient or an asymmetry that the structure's symmetry forbids.", "The remaining notes are on the crystal's structure and ground state.", "r²SCAN puts the magnetic metals Cr, Fe and Co too low in energy beside many of their compounds, so one that has been made can seem unstable, most of all where that element is among its competing phases.", "The magnetic orders were compared without spin–orbit coupling, which is strong on Ir, and can change which is lowest.", "r²SCAN can give a metal moments that are too large, or that the real one lacks, and can choose the wrong order."], "structure": {"cell": {"a": 8.009, "b": 3.515, "c": 7.549, "beta": 109.84}, "sites": [["Co", "4i", 0.3301, 0, 0.7691], ["Ni", "4i", 0.0006, 0, 0.663], ["Ni", "4i", 0.3337, 0, 0.1149], ["Ni", "4i", 0.3331, 0, 0.4476], ["Ir", "2a", 0, 0, 0]], "relaxed_in": "r²SCAN", "starting_structure": "a calculated one from the Alexandria database"}, "values": {"sites": {"Ir": {"isomer_shift_mm_per_s": 0.95, "quadrupole_splitting_mm_per_s": 0.71, "Vzz_1e21_V_per_m2": 4.31, "asymmetry": 0.69, "Vzz_axis": "along b", "contact_hyperfine_field_T": null}}}, "ground_state": {"method": "r²SCAN", "program": "dft", "energy_above_hull_meV_per_atom": 22, "magnetic_order": "ferromagnetic"}, "notes_on_the_results": {"notes": ["The parameters are for atoms at rest. Velocities are for the γ ray of 73 keV. The splitting has the sign of eQVzz, for the ground level's tabulated quadrupole moment Q of +751 mb (Stone, IAEA, INDC(NDS)-0833, 2021).", "At Ir the calculation gives a contact hyperfine field of −78.8 T, counted as positive along the crystal's net spin moment.", "By Löwdin's projections in the DFT code, Ir's d orbitals hold 8.12 electrons, and dxy + dx²−y² − (dxz + dyz)/2 − dz² is 0.00, with z along the axis of Vzz. These counts move charge from anions to cations, so they compare only between sites with like neighbours, and to about 0.03 electron. A positive imbalance makes Vzz more positive, but uneven p orbitals, which aren't counted, often outweigh it.", "The isomer shift is against Ir metal, from the density at the nucleus by a straight line that is fitted to the measured shifts of 7 sites. So few sites make the known error itself unsure, and five of them are complex ions, which we calculated in salts of our own choice."]}, "run_times": {"this_property": ["r²SCAN single point with electric field gradients (9 atoms, 4,200 k-points, spin-polarised): 5.9 min on 16 vCPUs (Intel Xeon).", "r²SCAN single point with electric field gradients on a coarser k-mesh as a check (9 atoms, 1,944 k-points, spin-polarised): 2.2 min on 16 vCPUs (Intel Xeon).", "r²SCAN single point (9 atoms, 980 k-points, spin-polarised): 1.7 min on 16 vCPUs (AMD EPYC).", "Together these used 2.6 vCPU-hours."]}}